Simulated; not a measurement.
{"formula": "Ag4TeO5", "space_group": "C2/c", "property": "surface energy and band edges", "of": {"face": "(1 1 0)", "terminations": ["O (out of Ag2O), with O at 0.89 Å, 2 Ag (out of Ag2O) at 1.06 Å and TeO at 1.28 Å beneath it as cut", "O (out of Ag2O), with Ag at 0.54 Å, O at 0.89 Å, 2 Ag (out of Ag2O) at 1.06 Å and TeO at 1.28 Å beneath it as cut"]}, "method": {"name": "r²SCAN on a slab", "program": "dft"}, "notes": ["The cut isn't flat, but goes round some atoms.", "The slab's two sides differ, so its energy and stress are their means, and any pair of numbers is in the order of the terminations.", "The slab is bare and stoichiometric. A learned potential (PET-OMat) chose its cut.", "The values leave out spin–orbit coupling.", "The remaining notes are on the crystal's structure and ground state.", "r²SCAN puts Cu's and Ag's filled d levels too high, so such a compound's gap is typically 0.8 to 1.5 eV too narrow, and can close."], "caution": "Some of these results are doubtful; see the notes after them.", "values": {"mean_surface_energy_J_per_m2": null, "ionisation_energy_eV": null, "electron_affinity_eV": null}, "structure": {"cell": {"a": 16.045, "b": 6.242, "c": 11.338, "beta": 105.26}, "sites": [["Ag", "4c", 0.25, 0.25, 0], ["Ag", "4e", 0, 0.0795, 0.25], ["Ag", "8f", 0.0625, 0.2319, 0.0284], ["Ag", "8f", 0.0914, 0.3669, 0.754], ["Ag", "8f", 0.2017, 0.1, 0.2306], ["Te", "8f", 0.1499, 0.2761, 0.4947], ["O", "8f", 0.0581, 0.4355, 0.3926], ["O", "8f", 0.0884, 0.1491, 0.6004], ["O", "8f", 0.124, 0.0316, 0.3888], ["O", "8f", 0.1813, 0.4819, 0.1028], ["O", "8f", 0.2392, 0.37, 0.4065]], "relaxed_in": "r²SCAN", "starting_structure": "a calculated one from the Materials Project", "slab": {"atoms": 120, "thickness_A": 17.4, "surface_cell": {"a": 8.61, "b": 11.34, "gamma": 104.2}}}, "ground_state": {"method": "r²SCAN", "program": "dft", "energy_above_hull_meV_per_atom": 10, "magnetic_order": "none"}, "notes_on_the_results": {"notes": ["As cut, the slab seems to have an electric field inside, from a polar cut or from charge that passes between its sides, and it wasn't relaxed. Another termination of this face needn't have one. Such a field tilts a slab's levels, and makes its energy depend on its thickness. So its figures are unreliable, and none is given as a value.", "The cut breaks 16.9 Ag–O (2.31 to 2.65 Å) and 2.1 Te–O (2.05 Å) bonds per nm², besides 13.7 Ag–O (2.73 to 2.89 Å) and 8.5 Ag–Ag (2.87 to 3.14 Å) contacts, for the two new faces together.", "The remaining notes are on the crystal's structure and ground state.", "The ground state's band edges weren't searched for again with spin–orbit coupling, so its gap with that may be too wide."], "on_the_method": {"known_error": "None applies, since it gives no value."}}, "run_times": {"this_property": ["The learned potential PET-OMat, first guess at the structure, which DFT may not use (40 atoms): 18 s on 4 vCPUs (AMD EPYC).", "The learned potential PET-OMat, screening and relaxations of candidate slabs, 5 runs: from 2.9 min (at most 128 atoms, 1 face) to 16 min (at most 128 atoms, 12 faces) on 16 vCPUs, summing to 34 min.", "r²SCAN single point, 16 runs: from 17 s (40 atoms, 75 k-points) to 9.2 min (120 atoms, 27 k-points, cell with vacuum) on 16 vCPUs, summing to 59 min.", "r²SCAN single point, 3 runs: from 79 s (40 atoms, 72 k-points) to 4.3 min (80 atoms, 15 k-points, cell with vacuum) on 4 vCPUs, summing to 7.1 min.", "r²SCAN single point, 2 runs (200 atoms, 27 k-points, cell with vacuum): 11 to 17 min each on 32 vCPUs.", "r²SCAN single point (40 atoms, 459 k-points): 8 s on one H100 GPU.", "r²SCAN relaxation in a fixed cell, 8 runs (cell with vacuum): from 83 s (80 atoms, 8 k-points, 8 steps) to 31 min (200 atoms, 12 k-points, 12 steps) on 16 vCPUs, summing to 64 min.", "r²SCAN single point with band energies, 3 runs: from 10 s (40 atoms, 30 k-points, bands at 1 k-point) to 2.4 min (120 atoms, 15 k-points, bands at 17 k-points, cell with vacuum) on 16 vCPUs, summing to 2.8 min.", "r²SCAN single point with band energies (200 atoms, 27 k-points, bands at 11 k-points, cell with vacuum): 18 min on 32 vCPUs (Intel Xeon).", "HSE06 single point with band energies (40 atoms, 30 k-points, bands at 1 k-point): 77 s on 32 vCPUs (AMD EPYC).", "Together these used 69 vCPU-hours and 8 s of an H100.", "These runs were for 5 cuts of its faces together."]}}